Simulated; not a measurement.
{"formula": "BaZr4(PO4)6", "space_group": "R-3", "property": "point defect", "of": {"defect": "interstitial Ba"}, "method": {"name": "HSE06 supercell at one k-point, with the atoms held where r²SCAN left them after a search in PBEsol, and corrected for its size", "program": "VASP 6.6.1, with our DFT code for the band gap and the permittivities, and pydefect 0.10.1 for the correction"}, "notes": ["Charges from +2 to 0 were calculated, in a supercell of 105 atoms whose images lie 9.5 Å apart. There, at one mean-value k-point, away from Γ, VASP relaxed seven defect structures with PBEsol, and then, with r²SCAN, the best at each charge that the defect held. A relaxation stops, often at its first step in the second functional, once it is predicted to gain under 4 meV more in the first or 8 meV in the second, and that gain is counted. One that runs out of steps may have up to 50 meV left. The size correction (after Kumagai and Oba) uses a static permittivity of 9.3 to 12.1 by axis.", "Only its likeliest places were calculated, so a lower one may have been missed.", "The remaining notes are on the crystal's structure and ground state.", "The gap in r²SCAN is typically 20 to 30% too narrow, by our tests."], "caution": "Some of these results are doubtful; see the notes after them.", "structure": {"cell": {"a": 8.673, "c": 24.121}, "sites": [["Ba", "3a", 0, 0, 0], ["Zr", "6c", 0, 0, 0.1509], ["Zr", "6c", 0, 0, 0.3522], ["P", "18f", 0.0049, 0.2885, 0.7483], ["O", "18f", -0.0201, 0.1818, 0.8013], ["O", "18f", -0.0047, 0.8129, 0.9073], ["O", "18f", 0.0733, 0.223, 0.7002], ["O", "18f", 0.0573, 0.2194, 0.3989]], "relaxed_in": "r²SCAN", "starting_structure": "a measured one from the Crystallography Open Database"}, "values": {"stable_charges": null, "transition_levels": null}, "ground_state": {"method": "r²SCAN", "program": "our DFT code", "energy_above_hull_meV_per_atom": 0, "magnetic_order": "none"}, "notes_on_the_results": {"notes": ["VASP then ran HSE06 on three of the defect's structures and on the perfect cell, with the atoms held. Those are the states that were stable in r²SCAN or might become so, and the hybrid hasn't tested any other charge. The valence-band top is the perfect cell's highest level, moved by r²SCAN's step from its k-point to the true top, and the gap of 6.4 eV is HSE06's by our DFT code.", "Its levels in HSE06 aren't settled, since not every run finished soundly.", "Counting from the valence-band top, the study from r²SCAN's energies, in the same gap, has (+2/+1) at 5.51 eV; (+1/0) not settled.", "These further numbers aren't settled. HSE06 has only a state at a charge of +2, and so no level."], "on_the_method": {"known_error": "This sort of defect wasn't checked systematically, but donors' levels deeper than 0.1 eV were 0.3 eV from measured ones on average, and anion vacancies' 0.5 eV."}}, "run_times": {"this_property": ["Our DFT code, r²SCAN single point (35 atoms, 25 k-points): 15 s on 4 vCPUs (AMD EPYC).", "Our DFT code, HSE06 single point with band energies (35 atoms, 16 k-points, bands at 2 k-points): 2.0 min on 16 vCPUs (AMD EPYC).", "Our DFT code, r²SCAN single point with band energies (35 atoms, 50 k-points, bands at 4 k-points): 12 s on 16 vCPUs (AMD EPYC).", "Our DFT code, r²SCAN DFPT Γ-point phonons, permittivity and Born charges with their ground state (35 atoms, 25 k-points, further k-points of its own for the field's response): 83 s on 16 vCPUs (AMD EPYC).", "pydefect, finite-size charge corrections, 8 runs: 3 to 5 s each on 4 vCPUs, summing to 29 s.", "Its runs, timed or not, include those on the perfect crystal, and the semilocal search for the defect's structures."]}}